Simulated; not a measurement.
{"material": "amorphous SiO₂/largely crystalline HfO₂ with an oxide layer of Al, at 3.6×10¹⁴ cations/cm²", "family": "thinner and thicker dipole layers between amorphous silica and largely crystalline hafnia", "design": {"dopant": "Al", "codopant": null, "share": 50, "cations": 4}, "added_cations_1e14_per_cm2": {"Al": 3.63}, "method": "Learned potentials made this structure. NEP89 quenched the two films, and PET-MAD relaxed them, and then, with every mass set to 25 u, melted the middle of the stack at 5000 K, held it at 3200 K for 4.5 ps, cooled it to 1400 K in 9 ps and then to 100 K, and relaxed it. r²SCAN at 500 eV (PAW, Γ point, dipole correction) then relaxed it for up to 12 steps, towards 0.12 eV/Å. Atoms tagged 0 stayed where the potentials put them, and those tagged 2 moved as one body. The undoped stacks' and crystalline oxides' values were calculated beforehand in the DFT code, with the same PAW files. A threshold shift is the vacuum step of a blank, which is the same stack with a layer of HfO₂, less this stack's. The blank's layer has as many cations as this one. What HSE06 adds to the blank is taken from a blank with eight. No cell was tested for whether bonds still join the silica to the hafnia.", "check_against_measurements": "At this dose the method failed its check. With La, Al and Y, mean shifts from the blank were 0.165 V off, where predicting no shift gives 0.166, though the three came out in the measured order. From the stack with no layer, which wasn't the check's zero, they were 0.05 V off. The measured values were interpolated or scaled from other doses, and the other elements and quantities are unchecked at this one. Measured with Al alone, in other stacks: +40 mV for each 10¹⁴/cm² (Suarez-Segovia et al., IEEE Electron Device Letters), and +0.12 V for 0.56 nm of its oxide (Zheng et al., IEEE Transactions on Electron Devices, 2022).", "limits": "There is no silicon channel, gate metal or fixed charge, and the layer was put at the interface by hand. The potentials have no explicit long-range electrostatics. PET-MAD's energies favour large dipoles more than r²SCAN's do, so it probably exaggerates differences between layers. The slab's free faces can set its gap. The melt's height is fixed by an assumed volume for each oxide, which the added thickness mostly repeats.", "note": "This is one small glass. Its step scatters from glass to glass by 0.6 to 1.2 V, depending on the layer, so only the mean of many is a prediction. A state's shares are as the DFT code divides it among the atoms, and another division would give other shares.", "zero_of_the_shifts": "The blank only adds HfO₂ to HfO₂, which should shift nothing, yet its vacuum step lies 0.21 ± 0.05 V from that of the stack with no layer, for an unknown cause. So the zero of these shifts is unsure by about that much, and those from the blank were mostly more negative than the measured ones.", "threshold_shift_of_all_cells_V": {"mean": 0.254, "standard_error": 0.081, "cells": 128, "mean_from_the_stack_with_no_layer": 0.468}, "r2SCAN": {"vacuum_step_hafnia_less_silica_eV": -0.761, "slab_gap_eV": 3.858, "highest_filled_state_shares": {"O": 0.96, "Si": 0.0, "Hf": 0.04, "Al": 0.0}, "lowest_empty_state_shares": {"O": 0.43, "Si": 0.01, "Hf": 0.55, "Al": 0.01}, "threshold_shift_V": -0.226, "largest_force_left_eV_per_angstrom": 0.257, "dopants": {"Al": {"effective_coordination_number": 3.84, "oxygen_bond_angstrom": 1.765, "share_of_its_oxygens_on_Si": 0.46, "share_of_its_oxygens_on_Hf": 0.46}}, "Si_O_Si_bridges": 42, "oxygens_on_one_Si": 12, "O_O_bonds": 0}, "structure_from_the_learned_potentials": {"cell_angstrom": [10.5, 10.5, 28.0], "elements": "O O O O O O Si O O O O Si O Si O O O O O O Si Si O O O Si O O Si Si O O Si O O O Si Si O O O Si O Si O Si O O O O O Si Si Si O O Si Si O Si O Si O Si O O O Si O O O Si O O O Hf O O O Hf Hf Hf O O O Hf Hf O O O O O O O O O O O Hf O O Hf O Hf O Hf O O Hf Hf O O Hf O O Hf Hf Hf O O O O O Hf Hf Hf O O O O O O Hf O O O Hf Hf O O Hf Hf O O Al O O Al O O Al O O Al", "tags": "1000110101101101010001000110101111010011010010111001100011011011001000101211222212112122121222211111122121122121211221122221211112122112111222121111111111", "positions_angstrom": [[4.67, 5.526, 14.554], [0.661, 9.747, 8.384], [6.392, 0.08, 6.12], [7.056, 6.276, 8.009], [9.204, 0.455, 11.753], [6.618, 4.186, 9.783], [3.548, 4.322, 8.631], [0.551, 10.33, 13.504], [1.014, 5.761, 5.762], [2.051, 8.073, 9.488], [5.24, 8.296, 13.741], [2.032, 4.522, 6.06], [2.911, 5.734, 12.609], [6.494, 9.353, 10.167], [0.21, 8.219, 6.266], [8.805, 1.964, 9.624], [8.786, 9.761, 7.109], [3.505, 5.307, 9.923], [6.623, 9.384, 8.534], [3.448, 2.837, 9.279], [7.683, 5.137, 8.94], [4.712, 9.354, 12.663], [4.848, 4.446, 7.662], [6.923, 8.059, 6.184], [3.56, 4.6, 5.409], [0.735, 7.075, 9.537], [6.632, 4.948, 12.283], [0.083, 6.417, 8.173], [1.811, 9.695, 9.513], [8.781, 2.547, 8.134], [7.485, 8.201, 10.7], [2.429, 1.374, 12.943], [9.427, 10.456, 13.283], [3.07, 9.378, 12.732], [0.452, 0.403, 6.006], [9.03, 6.748, 12.299], [10.4, 6.648, 6.563], [6.131, 1.59, 6.687], [1.088, 5.92, 10.595], [7.503, 6.907, 14.413], [1.228, 3.154, 5.612], [3.176, 5.118, 14.119], [7.602, 1.926, 7.246], [0.953, 1.858, 6.573], [10.039, 7.973, 10.187], [5.069, 4.354, 6.055], [8.589, 5.836, 10.037], [5.137, 9.119, 11.074], [4.892, 3.05, 11.598], [2.431, 1.623, 7.182], [10.278, 2.245, 7.627], [1.843, 10.397, 12.498], [8.126, 1.331, 10.926], [3.51, 1.493, 8.374], [5.62, 2.829, 5.735], [5.017, 1.381, 7.84], [8.747, 7.226, 10.81], [6.34, 3.683, 11.321], [8.871, 6.285, 6.076], [2.394, 5.158, 11.155], [1.348, 10.238, 10.974], [7.275, 6.494, 6.418], [7.455, 2.54, 11.759], [8.955, 7.352, 13.768], [2.263, 4.556, 7.672], [8.531, 4.134, 8.002], [6.923, 0.349, 10.549], [10.399, 9.663, 6.939], [6.222, 5.468, 5.663], [3.064, 0.186, 9.183], [8.878, 8.971, 13.625], [7.186, 9.444, 6.999], [0.535, 9.264, 18.868], [4.046, 10.324, 22.579], [4.014, 7.112, 18.819], [9.387, 8.099, 18.458], [9.282, 2.678, 20.578], [7.542, 7.884, 22.534], [7.548, 10.327, 22.582], [5.793, 3.926, 22.162], [6.558, 1.141, 14.404], [7.545, 1.267, 21.056], [7.556, 1.48, 18.862], [6.855, 9.787, 15.488], [4.043, 2.632, 22.529], [0.765, 0.117, 17.4], [4.048, 6.512, 21.056], [9.295, 0.148, 20.768], [1.405, 7.724, 16.666], [4.042, 5.075, 22.587], [2.663, 9.855, 17.797], [2.288, 2.672, 20.576], [0.548, 5.071, 22.591], [9.29, 7.926, 20.576], [5.797, 0.149, 20.764], [6.215, 7.19, 16.62], [8.121, 4.402, 15.488], [5.737, 4.429, 17.238], [6.012, 2.877, 18.37], [7.778, 4.037, 18.61], [10.206, 4.135, 17.096], [5.798, 9.177, 22.154], [5.791, 2.675, 20.573], [6.477, 4.878, 14.204], [7.543, 5.076, 22.591], [9.387, 2.848, 18.46], [3.129, 3.44, 13.964], [0.538, 2.629, 22.532], [9.292, 3.926, 22.166], [5.825, 7.985, 18.462], [5.797, 5.396, 20.772], [4.247, 1.779, 18.718], [7.545, 6.515, 21.061], [5.343, 9.727, 17.654], [7.624, 9.169, 18.618], [2.299, 9.174, 22.154], [0.549, 6.509, 21.059], [7.591, 0.097, 17.239], [2.076, 5.386, 15.244], [2.304, 7.921, 20.569], [7.538, 2.633, 22.534], [4.052, 7.882, 22.527], [9.296, 5.399, 20.779], [2.149, 7.937, 18.485], [4.045, 1.263, 21.054], [0.474, 6.077, 16.2], [0.55, 6.68, 18.927], [9.476, 9.75, 16.963], [0.411, 1.478, 18.761], [0.553, 7.88, 22.526], [6.076, 2.985, 14.272], [2.296, 5.394, 20.769], [9.296, 9.178, 22.159], [0.303, 2.77, 14.687], [7.448, 6.684, 18.942], [0.546, 10.321, 22.585], [7.481, 5.513, 17.222], [4.045, 0.655, 17.165], [8.907, 1.866, 16.734], [2.293, 0.146, 20.765], [0.544, 1.261, 21.059], [2.294, 3.925, 22.162], [9.132, 6.76, 16.986], [5.798, 7.924, 20.569], [3.328, 2.785, 12.248], [2.348, 1.216, 16.003], [5.954, 1.529, 16.583], [6.348, 8.122, 15.064], [5.291, 0.313, 13.171], [2.072, 3.616, 11.412], [9.472, 3.203, 15.652], [8.531, 1.009, 14.137], [10.188, 6.727, 14.549], [1.907, 2.216, 14.567]]}, "structure_after_r2SCAN": {"cell_angstrom": [10.5, 10.5, 28.0], "elements": "O O O O O O Si O O O O Si O Si O O O O O O Si Si O O O Si O O Si Si O O Si O O O Si Si O O O Si O Si O Si O O O O O Si Si Si O O Si Si O Si O Si O Si O O O Si O O O Si O O O Hf O O O Hf Hf Hf O O O Hf Hf O O O O O O O O O O O Hf O O Hf O Hf O Hf O O Hf Hf O O Hf O O Hf Hf Hf O O O O O Hf Hf Hf O O O O O O Hf O O O Hf Hf O O Hf Hf O O Al O O Al O O Al O O Al", "tags": "1000110101101101010001000110101111010011010010111001100011011011001000101211222212112122121222211111122121122121211221122221211112122112111222121111111111", "positions_angstrom": [[4.796, 5.829, 14.367], [0.661, 9.747, 8.384], [6.392, 0.08, 6.12], [7.056, 6.276, 8.009], [9.44, 0.69, 11.824], [6.694, 4.172, 9.835], [3.548, 4.322, 8.631], [0.74, 10.468, 13.573], [1.014, 5.761, 5.762], [2.032, 8.086, 9.496], [5.517, 8.536, 13.596], [2.032, 4.522, 6.06], [2.966, 5.963, 12.464], [6.555, 9.328, 10.152], [0.21, 8.219, 6.266], [8.791, 2.071, 9.661], [8.786, 9.761, 7.109], [3.517, 5.381, 9.851], [6.623, 9.384, 8.534], [3.448, 2.837, 9.279], [7.683, 5.137, 8.94], [4.818, 9.524, 12.56], [4.848, 4.446, 7.662], [6.923, 8.059, 6.184], [3.56, 4.6, 5.409], [0.699, 7.11, 9.528], [6.829, 4.955, 12.385], [0.083, 6.417, 8.173], [1.812, 9.705, 9.524], [8.781, 2.547, 8.134], [7.414, 8.085, 10.676], [2.544, 1.537, 12.845], [9.636, 10.651, 13.346], [3.193, 9.509, 12.754], [0.452, 0.403, 6.006], [9.037, 6.843, 12.35], [10.4, 6.648, 6.563], [6.131, 1.59, 6.687], [1.053, 5.954, 10.571], [7.742, 7.201, 14.586], [1.228, 3.154, 5.612], [3.317, 5.381, 13.96], [7.602, 1.926, 7.246], [0.953, 1.858, 6.573], [9.992, 7.992, 10.176], [5.069, 4.354, 6.055], [8.619, 5.813, 10.044], [5.148, 9.241, 10.968], [4.994, 3.143, 11.53], [2.431, 1.623, 7.182], [10.278, 2.245, 7.627], [1.973, 10.525, 12.5], [8.26, 1.35, 10.968], [3.51, 1.493, 8.374], [5.62, 2.829, 5.735], [5.017, 1.381, 7.84], [8.736, 7.2, 10.832], [6.454, 3.758, 11.397], [8.871, 6.285, 6.076], [2.416, 5.282, 11.09], [1.405, 10.248, 11.008], [7.275, 6.494, 6.418], [7.443, 2.434, 11.906], [9.143, 7.572, 13.77], [2.263, 4.556, 7.672], [8.531, 4.134, 8.002], [7.204, 0.219, 10.62], [10.399, 9.663, 6.939], [6.222, 5.468, 5.663], [3.064, 0.186, 9.183], [8.971, 9.188, 13.537], [7.186, 9.444, 6.999], [0.797, 9.967, 18.625], [4.406, 11.118, 22.393], [4.351, 7.799, 18.718], [9.676, 8.805, 18.254], [9.643, 3.472, 20.391], [7.903, 8.678, 22.347], [7.909, 11.121, 22.395], [6.154, 4.719, 21.975], [6.764, 1.411, 13.936], [7.905, 2.061, 20.87], [7.992, 2.227, 18.616], [6.938, 10.292, 15.316], [4.404, 3.425, 22.342], [0.998, 0.918, 17.244], [4.409, 7.306, 20.869], [9.656, 0.942, 20.581], [2.135, 8.15, 16.443], [4.403, 5.869, 22.401], [2.859, 10.668, 17.696], [2.649, 3.465, 20.39], [0.909, 5.865, 22.405], [9.651, 8.719, 20.39], [6.158, 0.942, 20.578], [6.402, 7.773, 16.55], [8.453, 4.796, 15.314], [6.183, 4.964, 16.71], [6.391, 3.52, 18.088], [8.094, 4.787, 18.337], [10.615, 4.766, 16.893], [6.158, 9.971, 21.967], [6.152, 3.469, 20.387], [6.574, 5.01, 14.362], [7.904, 5.87, 22.405], [9.72, 3.575, 18.318], [3.306, 3.704, 13.778], [0.899, 3.423, 22.346], [9.653, 4.72, 21.98], [6.119, 8.721, 18.306], [6.157, 6.19, 20.585], [4.598, 2.508, 18.526], [7.906, 7.309, 20.875], [5.339, 10.288, 17.5], [7.908, 9.953, 18.26], [2.66, 9.968, 21.968], [0.91, 7.303, 20.872], [8.052, 0.823, 16.857], [2.239, 5.624, 15.11], [2.665, 8.714, 20.383], [7.898, 3.427, 22.348], [4.413, 8.676, 22.341], [9.657, 6.193, 20.593], [2.519, 8.715, 18.284], [4.406, 2.056, 20.868], [0.903, 6.671, 16.137], [0.897, 7.439, 18.698], [9.85, 10.316, 16.655], [0.756, 2.246, 18.674], [0.914, 8.674, 22.339], [6.064, 3.146, 14.278], [2.657, 6.187, 20.582], [9.657, 9.972, 21.973], [0.465, 3.189, 14.316], [7.835, 7.439, 18.728], [0.907, 11.114, 22.398], [7.837, 6.266, 16.956], [4.313, 1.347, 17.004], [9.536, 2.413, 16.609], [2.654, 0.939, 20.579], [0.905, 2.055, 20.872], [2.655, 4.719, 21.975], [9.526, 7.408, 16.798], [6.158, 8.718, 20.383], [3.43, 2.929, 12.127], [2.516, 1.807, 15.866], [6.348, 2.087, 16.557], [6.571, 8.562, 14.959], [5.345, 0.53, 12.943], [2.132, 3.741, 11.36], [9.901, 3.806, 15.486], [8.783, 1.214, 14.232], [10.525, 7.157, 14.433], [2.039, 2.585, 14.363]]}, "run_times": ["melt and quench of 2 cells with the learned potential PET-MAD, 64 runs (154 atoms): 1,910 to 7,190 s each on 4 vCPUs (AMD EPYC, Intel Xeon).", "r²SCAN relaxation, 128 runs (154 atoms): 103 to 840 s each on 16 vCPUs (AMD EPYC, Intel Xeon).", "HSE06 single point, 4 runs (154 atoms): 361 to 595 s each on 16 vCPUs (AMD EPYC)."]}